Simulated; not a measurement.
{"title": "A matched pair for the selective deposition of HfO₂: HfCl₄, with EtI as the inhibitor, on Cu(111) and on SiO₂", "precursor": "HfCl₄ [hafnium tetrachloride]", "inhibitor": "EtI [iodoethane]", "co-reactant": "H₂O [water]", "series": ["Selective deposition: HfCl₄ [hafnium tetrachloride], after each inhibitor, on two surfaces. The first is bare Cu(111), and the second is amorphous SiO₂ with 4.1 OH per nm²"], "method": "Plane-wave PAW DFT, on periodic slabs. Learned potentials quenched any glass and proposed the poses and paths, and r²SCAN+rVV10 refined the lowest, so it gives the structures, bond lengths and charges. The other functionals' energies are single points on those structures, with hybrids only where the slab has a gap. A lower pose or path may exist, and only a few sorts of first reaction were searched. On a layer those were up to three sorts at what is left of the surface, and one attack on the inhibitor.", "known_errors": "Such calculations failed our test of whether they predict a measured selectivity. A kinetic rule, which we fixed beforehand, turned their energies into a call of growth on one surface, on the other, or with no selectivity. It was right for 22 of 50 published cases (44%), where always saying “no selectivity” is right for 25. Of the 25 selective cases it got 6 and had 3 backwards, and it called 9 of the other 25 selective. Where all the functionals agreed it was right for 19 of 38. On 24 further cases it got 11, as does that same guess. This tests the slabs, the energies and that rule together, and says nothing of any one energy's accuracy. The simpler comparisons of rates that are given here weren't tested themselves, and neither they nor the methods' agreement should be read as a forecast of whether or where a film grows. Each surface is one small, ideal patch, which is taken to stay as it is. A rate is that of the most reactive site that was found, however scarce, so a face with few such sites can seem as reactive as one with many. Steps, grain boundaries, dirt, later reactions, the precursor's decomposition in the gas and the growth of nuclei are left out, so a ratio of first steps' rates isn't a film's selectivity. This method's transition states missed our check against measurements: r²SCAN+rVV10 put 18 of 19, mostly of small molecules on silicon and metals, lower against the gas than experiments do, and was off by 0.38 eV on average (76% of their mean size, or 3.7 decades in a rate at 250 °C), and rev-vdW-DF2 by 0.30 eV (59%). A second check judged r²SCAN+rVV10's mean errors by pass marks that we fixed beforehand. Its measurements are mostly of small molecules, and its desorptions mostly of weakly bound ones, near 200 K. The 55 free-energy barriers to desorption from metals were 22% off, mostly too high, which passes, but is no better than guessing one value for all (rev-vdW-DF2 was 30% off, mostly too low, and misses). Without Au and Ag r²SCAN+rVV10's error is 32%, which would miss. The 31 on bare oxides and graphite were 18% off, which passes (rev-vdW-DF2 was 29% off, and misses). The 20 prefactors of desorption were 1.5 decades off, mostly too high, which only just passes, but is no better than guessing one value for all. The 16 free-energy barriers to a first reaction on metals were 26% off, mostly too low, which misses (rev-vdW-DF2 was 26% off, mostly too low, and misses). The 14 free-energy barriers to a layer's decomposition on metals were 51% off, mostly too high, which misses, and is no better than guessing one value for all (rev-vdW-DF2 was 50% off, and misses). The worst was four times too high, in a perfect layer that left its fragments no free site, and 3 more layers gave no value. The 10 chances that a precursor reacts at a collision were 4.2 decades off, too high in 8, which misses, and is no better than guessing one value for all (rev-vdW-DF2 was 4.0 decades off, too high in 8, and misses). About half of those references are our estimates from the dose that saturates a face, whereas the calculation is for its best site. The 12 chances that H₂ or CH₄ reacts at a collision with a metal were 1.6 decades off, too high in 12, which passes (rev-vdW-DF2 was 1.0 decades off, too high in 10, and passes). The 43 full layers' densities were 27% off, which misses. On metals the outcome was right for 42 of 43 molecules that react on heating, and 18 of 27 that leave whole, which misses. Another 5 of its slowest cases hadn't ended. No rate was checked for a precursor of Mo, Ru or Hf, on a native oxide, or for any precursor on a layer. The SiO₂ slab isn't in its lowest form. The values here count from the slab as it was prepared, unless they say otherwise.", "definitions": "Energies are electronic ones, in eV, with no zero-point term. A binding energy, a top and a reaction energy count from the surface and the molecule apart, and are negative where they lie lower. A reaction's top is its highest saddle, or what stands in for one, and its products may lie higher still. Its barrier is that top above the whole molecule's bound state, as it's given. No barrier was searched between that state and the gas or a path's start, so the desorption barrier is taken as the binding's size. A reaction's values are those of the site where its path was followed, and its product may lie lower at another. A table of the fastest reaction's rates takes each method's own fastest at each temperature. But on a layer each reaction's way in from the gas was followed too, and gives the top where it's the harder step. A layer's loss counts from the intact layer, with any co-reactant apart. It's that of one of the better-held molecules, so a weaker one may go sooner, and the last ones later. A method that has no value for it is given r²SCAN+rVV10's in the fates. Those and the uptakes are a freshly dosed layer's, before any co-reactant. A star marks what is bound to the surface, and ·H a molecule or ligand that has taken up a hydrogen.", "rates": {"about": "Rates are by transition-state theory, from each named method's energies on r²SCAN+rVV10's structures, with a value for each temperature. The spread is the range of the methods' logarithms. rev-vdW-DF2 and optB88-vdW are close kin, so their agreement shows little. Gases are ideal, with their translation, rigid rotation, symmetry number and spin. Calculated vibrations are r²SCAN+rVV10's harmonic ones, of the whole molecule and of the surface's light atoms that it engages. A small imaginary one counts as real, and any under 50 cm⁻¹ is raised to that. Vibrations from the clean face are r²SCAN+rVV10's harmonic ones for the same sort of state without the inhibitor, so they leave out any entropy that crowding takes. Estimated vibrations come from a rule of ours, which turns a gas's rigid motions into soft vibrations and is fitted to calculated ones, so their prefactors are only typical ones. On 919 calculated states, most of them outside that fit, it misses the free energy's thermal part by 12% on average (about 13-fold in a rate at 280 °C), and by far more with bulky ligands, so it's shifted to match a like calculated state where there is one. Every site is taken to cover 0.2 nm², to match the calculated one, to ignore its neighbours and to trap each molecule that strikes it while it's empty. Desorption follows from that by detailed balance. “At once” marks a constant over kT/h, about 10¹³ s⁻¹, where this theory fails and no spread is given. A reaction's rate is how fast an unreacted site is converted for good, if that were its only reaction. A product can fall back until its by-product leaves, or until a further step uses it up, which is assumed to take a second. Only the time that a site spends unreacted is counted, so a rate can exceed that step's. A layer's group that leaves as a molecule counts as lost only once it's in the gas. An H atom that splits off an arriving molecule on a metal is assumed not to return. The rate includes the wait for a molecule, so it can't exceed the collisions, and methods that all reach that limit may still differ on the barrier. Tunnelling, other conformers and a weakly bound molecule's free gliding are left out, so the spread isn't the whole error. These are single steps on an ideal face, and not rates of growth.", "celsius": [150, 250, 350], "pressures_Pa": {"precursor": 10, "inhibitor": 100, "co-reactant": 100}}, "surfaces": {"Cu(111)": {"is": "bare Cu(111)", "work_function_eV": {"r²SCAN+rVV10": 4.93}}, "SiO₂": {"is": "amorphous SiO₂ with 4.1 OH per nm²", "note": "This is one patch of 1.5 nm² of one glass, whose sites differ from each other and from other patches'. It has strained small rings, and hollows about 5 Å deep.", "slab's_band_edges_from_the_vacuum_eV": {"r²SCAN+rVV10": {"highest_filled": -8.15, "lowest_empty": -1.93}, "HSE06-D3(BJ)": {"highest_filled": -9.09, "lowest_empty": -1.75}}}}, "precursor_on_the_clean_surfaces": {"Cu(111)": {"cell": "0.88 nm², 64 atoms before the gas, 4×4 k-points and 510 eV", "whole_molecule": {"held_by": "4 bonds between its Hf and the face's Cu and 3 bonds between its Cl and the face's Cu", "shortest_distances_Å": {"its Hf to the face's Cu": 2.51, "its Cl to the face's Cu": 2.43}, "its_most_stretched_bond": "Hf–Cl, by 8%", "bader_charge_of_the_bound_molecule_e": -0.3, "binding_energy_eV": {"r²SCAN+rVV10": -1.24, "rev-vdW-DF2": -0.72, "optB88-vdW": -0.78, "spread": "0.52 eV (42%)"}, "vibrations": "calculated", "desorption": {"log10_prefactor_per_second_at_250_C": 16.5, "log10_rate_constant_per_second": {"r²SCAN+rVV10": [3.0, 5.6, 7.4], "rev-vdW-DF2": [9.2, 10.6, 11.6], "optB88-vdW": [8.5, 10.1, 11.1], "spread": [6.2, 5.0, 4.2]}}}, "fastest_reaction_by_r²SCAN+rVV10_at_250_C": {"equation": "HfCl₄ → HfCl₃* + Cl*", "doubts": ["Some of these results are doubtful; see the notes after them."], "sort": "scission of its Hf–Cl bond", "lengths_at_its_top_Å": {"Hf–Cl, parting": 2.95}, "bader_charge_of_the_gas's_atoms_at_its_end_e": -0.21, "reaction_energy_eV": {"r²SCAN+rVV10": -1.19, "rev-vdW-DF2": -0.71, "optB88-vdW": -0.77, "spread": "0.48 eV (40%)"}, "vibrations": "calculated", "log10_prefactor_per_second_at_250_C": 12.8, "notes_on_the_results": {"doubts": ["By r²SCAN+rVV10 at 250 °C its product mostly falls back, so its rate rests on the assumed further step, and would be higher if that is quicker, as when its parts move apart on the metal or one of them desorbs."]}}}, "SiO₂": {"cell": "1.45 nm², 101 atoms before the gas, 1×1 k-points and 540 eV", "whole_molecule": {"held_by": "2 bonds between its Hf and the face's O and 2 hydrogen bonds between its Cl and the face's H", "shortest_distances_Å": {"its Hf to the face's O": 2.32, "its Cl to the face's H": 2.36}, "its_most_stretched_bond": "Hf–Cl, by 6%", "bader_charge_of_the_bound_molecule_e": -0.04, "binding_energy_eV": {"r²SCAN+rVV10": -1.32, "rev-vdW-DF2": -1.03, "optB88-vdW": -1.28, "HSE06-D3(BJ)": -1.36, "ωB97M-V": -1.44, "spread": "0.41 eV (31%)"}, "vibrations": "calculated", "desorption": {"log10_prefactor_per_second_at_250_C": 17.4, "log10_rate_constant_per_second": {"r²SCAN+rVV10": [3.0, 5.7, 7.6], "rev-vdW-DF2": [6.4, 8.5, 9.9], "optB88-vdW": [3.5, 6.2, 8.0], "HSE06-D3(BJ)": [2.5, 5.4, 7.3], "ωB97M-V": [1.6, 4.6, 6.7], "spread": [4.8, 3.9, 3.2]}}}, "fastest_reaction_by_r²SCAN+rVV10_at_250_C": {"equation": "O–H* + HfCl₄ → O–HfCl₃* + HCl", "sort": "exchange of its Cl with the face's O–H", "lengths_at_its_top_Å": {"O–H, parting": 1.39, "H–Cl, forming": 1.43, "Hf–O, forming": 2.1}, "reaction_energy_with_the_by_product_in_the_gas_eV": {"r²SCAN+rVV10": -0.56, "rev-vdW-DF2": -0.43, "optB88-vdW": -0.59, "HSE06-D3(BJ)": -0.66, "ωB97M-V": -0.67, "spread": "0.24 eV (43%)"}, "desorption_barrier_of_the_by_product_eV": {"r²SCAN+rVV10": 0.5, "rev-vdW-DF2": 0.4, "optB88-vdW": 0.49, "HSE06-D3(BJ)": 0.43, "ωB97M-V": 0.49, "spread": "0.10 eV (20%)"}, "vibrations": "calculated", "log10_prefactor_per_second_at_250_C": 12.5}}}, "inhibitor_on_the_clean_surfaces": {"Cu(111)": {"cell": "0.88 nm², 64 atoms before the gas, 4×4 k-points and 510 eV", "whole_molecule": {"held_by": "2 bonds between its I and the face's Cu", "shortest_distances_Å": {"its I to the face's Cu": 2.72}, "bader_charge_of_the_bound_molecule_e": 0.09, "binding_energy_eV": {"r²SCAN+rVV10": -0.87, "rev-vdW-DF2": -0.66, "optB88-vdW": -0.7, "spread": "0.21 eV (24%)"}, "vibrations": "calculated", "desorption": {"log10_prefactor_per_second_at_250_C": 16.0, "log10_rate_constant_per_second": {"r²SCAN+rVV10": [6.7, 8.5, 9.7], "rev-vdW-DF2": [9.2, 10.5, 11.4], "optB88-vdW": [8.7, 10.1, 11.1], "spread": [2.5, 2.0, 1.7]}}}, "fastest_reaction_by_r²SCAN+rVV10_at_250_C": {"equation": "EtI → I* + C₂H₅*", "sort": "scission of its C–I bond", "lengths_at_its_top_Å": {"C–I, parting": 2.71}, "bader_charge_of_the_gas's_atoms_at_its_end_e": -0.65, "reaction_energy_eV": {"r²SCAN+rVV10": -1.85, "rev-vdW-DF2": -1.29, "optB88-vdW": -1.28, "spread": "0.57 eV (31%)"}, "vibrations": "calculated", "log10_prefactor_per_second_at_250_C": 13.7}, "other_reactions": [{"equation": "EtI → C₂H₄I* + H*, by C–H scission", "doubts": ["Some of these results are doubtful; see the notes after them."], "r²SCAN+rVV10": {"reaction_energy_eV": -0.34}, "notes_on_the_results": {"doubts": ["Another proposed path, which might be lower, came to nothing in DFT.", "Its reaction energy is that of a lower form of the product, to which no way was calculated."]}}]}, "SiO₂": {"cell": "1.45 nm², 101 atoms before the gas, 1×1 k-points and 540 eV", "whole_molecule": {"held_by": "1 hydrogen bond between its I and the face's H", "shortest_distances_Å": {"its I to the face's H": 2.71}, "bader_charge_of_the_bound_molecule_e": 0.06, "binding_energy_eV": {"r²SCAN+rVV10": -0.75, "rev-vdW-DF2": -0.73, "optB88-vdW": -0.93, "HSE06-D3(BJ)": -0.88, "ωB97M-V": -0.76, "spread": "0.20 eV (27%)"}, "vibrations": "calculated", "desorption": {"log10_prefactor_per_second_at_250_C": 16.2, "log10_rate_constant_per_second": {"r²SCAN+rVV10": [8.6, 10.1, 11.1], "rev-vdW-DF2": [8.9, 10.3, 11.3], "optB88-vdW": [6.5, 8.4, 9.6], "HSE06-D3(BJ)": [7.0, 8.8, 10.0], "ωB97M-V": [8.5, 10.0, 11.0], "spread": [2.4, 1.9, 1.7]}}}, "fastest_reaction_by_r²SCAN+rVV10_at_250_C": {"equation": "O–H* + EtI → O–C₂H₅* + HI", "sort": "exchange of its I with the face's O–H", "lengths_at_its_top_Å": {"O–H, parting": 0.99, "C–I, parting": 3.26, "H–I, forming": 2.37, "C–O, forming": 2.37}, "reaction_energy_with_the_by_product_in_the_gas_eV": {"r²SCAN+rVV10": 0.35, "rev-vdW-DF2": 0.32, "optB88-vdW": 0.27, "HSE06-D3(BJ)": 0.33, "spread": "0.08 eV (23%)"}, "desorption_barrier_of_the_by_product_eV": {"r²SCAN+rVV10": 0.52, "rev-vdW-DF2": 0.5, "optB88-vdW": 0.58, "HSE06-D3(BJ)": 0.61, "spread": "0.11 eV (21%)"}, "vibrations": "calculated", "log10_prefactor_per_second_at_250_C": 12.9}}}, "inhibitor_layers": {"Cu(111)": {"form": "a layer of C₂H₅ and I from EtI, held by C–Cu bonds (EtI → C₂H₅* + I*)", "molecules_in_the_cell": 4, "molecules_per_nm2": 2.7, "height_Å": 3.8, "bonds_to_the_face_of_its_largest_fragment": {"C–Cu": {"for_each_molecule": 3.0, "mean_Å": 2.26}}, "share_of_the_face_hidden_from_above": 0.83, "widest_opening_from_above_Å": 1.5, "widest_opening_with_one_missing_Å": 5.1, "energy_of_adding_the_first_eV": {"r²SCAN+rVV10": -1.86, "rev-vdW-DF2": -1.28, "optB88-vdW": -1.25, "spread": "0.61 eV (33%)"}, "loss_by_heat": {"equation": "C₂H₅* → C₂H₄ + H*", "reaction_energy_with_the_by_product_in_the_gas_eV": {"r²SCAN+rVV10": 0.95, "rev-vdW-DF2": 0.73, "optB88-vdW": 0.74, "spread": "0.22 eV (23%)"}, "vibrations": "calculated", "log10_rate_per_molecule_per_second": {"r²SCAN+rVV10": [5.0, 6.5, 7.5], "rev-vdW-DF2": [5.1, 6.5, 7.6], "optB88-vdW": [4.5, 6.1, 7.2], "spread": [0.6, 0.4, 0.4]}}, "loss_by_H₂O": {"equation": "C₂H₅* + H₂O → C₂H₆ + OH*", "reaction_energy_with_the_by_product_in_the_gas_eV": {"r²SCAN+rVV10": -0.87, "rev-vdW-DF2": -0.79, "optB88-vdW": -0.83, "spread": "0.08 eV (9%)"}, "vibrations": "calculated", "log10_rate_per_molecule_per_second": {"r²SCAN+rVV10": [-2.2, -1.4, -0.8], "rev-vdW-DF2": [-3.3, -2.2, -1.5], "optB88-vdW": [-2.6, -1.7, -1.1], "spread": [1.1, 0.8, 0.7]}}}, "SiO₂": {"no_layer": "No layer was built, since by r²SCAN+rVV10 the whole molecule leaves within a second even at 100 °C, and no reaction that was found would leave a lasting product within an hour at 1 kPa and up to 400 °C."}}, "precursor_on_a_full_layer": {"Cu(111)": {"note": "These take the layer as given, though r²SCAN+rVV10 doesn't show it to stay at 150 or 250 or 350 °C.", "cell": "1.48 nm², with 140 atoms in the slab and its layer, 2×2 k-points and a cutoff of 510 eV", "doubts": ["Some of these results are doubtful; see the notes after them."], "not_searched": ["The products of scission of its Hf–Cl bond didn't keep their bonds as DFT relaxed them."], "whole_molecule": {"held_by": "bonding of its Hf to an inhibitor's I and bonding of its Cl to the face's Cu", "shortest_distances_Å": {"its Cl to the face's Cu": 2.49, "its Hf to an inhibitor's I": 3.14}, "height_of_its_Hf_above_the_undisturbed_layer's_highest_heavy_atom_Å": 1.4, "bader_charge_of_the_bound_molecule_e": -0.14, "binding_energy_eV": {"r²SCAN+rVV10": -0.52, "rev-vdW-DF2": -0.33, "optB88-vdW": -0.51, "spread": "0.19 eV (37%)"}, "vibrations": "estimated", "desorption": {"log10_prefactor_per_second_at_250_C": 16.8, "log10_rate_constant_per_second": {"r²SCAN+rVV10": [11.4, 12.4, "at once"], "rev-vdW-DF2": ["at once", "at once", "at once"], "optB88-vdW": [11.5, 12.5, "at once"]}}}, "notes_on_the_results": {"doubts": ["The search moved inhibitors by up to 3.4 Å across the face, and the energies include that. No barrier to those moves was calculated, so the layer may block more than this shows."]}}}, "precursor_on_a_layer_with_one_molecule_missing": {"Cu(111)": {"note": "These take the layer as given, though r²SCAN+rVV10 doesn't show it to stay at 150 or 250 or 350 °C.", "cell": "1.48 nm², with 132 atoms in the slab and its layer, 2×2 k-points and a cutoff of 510 eV", "not_searched": ["No further reaction was searched, since in the learned potential the precursor reacts freely with the face itself."], "whole_molecule": {"held_by": "bonding of its Hf to the face's Cu and bonding of its Cl to the face's Cu", "shortest_distances_Å": {"its Cl to the face's Cu": 2.42, "its Hf to the face's Cu": 2.62}, "height_of_its_Hf_above_the_undisturbed_layer's_highest_heavy_atom_Å": -0.3, "bader_charge_of_the_bound_molecule_e": -0.27, "binding_energy_eV": {"r²SCAN+rVV10": -1.37, "rev-vdW-DF2": -0.95, "optB88-vdW": -1.08, "spread": "0.42 eV (31%)"}, "vibrations": "estimated", "desorption": {"log10_prefactor_per_second_at_250_C": 16.8, "log10_rate_constant_per_second": {"r²SCAN+rVV10": [1.2, 4.2, 6.3], "rev-vdW-DF2": [6.2, 8.2, 9.6], "optB88-vdW": [4.7, 7.0, 8.6], "spread": [5.0, 4.0, 3.3]}}}, "fastest_reaction_by_r²SCAN+rVV10_at_250_C": {"equation": "HfCl₄ → HfCl₃* + Cl*", "doubts": ["Some of these results are doubtful; see the notes after them."], "sort": "scission of its Hf–Cl bond", "lengths_at_its_top_Å": {"Hf–Cl, parting": 3.48}, "reaction_energy_eV": {"r²SCAN+rVV10": -1.23, "rev-vdW-DF2": -0.78, "optB88-vdW": -0.87, "spread": "0.45 eV (37%)"}, "vibrations": "from the clean face and estimated", "log10_prefactor_per_second_at_250_C": 13.1, "notes_on_the_results": {"doubts": ["By r²SCAN+rVV10 at 250 °C its product mostly falls back, so its rate rests on the assumed further step, and would be higher if that is quicker, as when its parts move apart on the metal or one of them desorbs."]}}}}, "comparison": {"about": "These are calculated steps on ideal slabs, and no forecast of whether or where a film grows, even where the methods agree. A rule that we built on such steps called 22 of 50 published cases of selective deposition rightly (44%), where always saying “no selectivity” gets 25. What follows comes from the same states as the rates above. The precursor's uptake is how often an empty site gains it for at least a second. Where the bound molecule stays that long, every collision is assumed to count, less any that a calculated saddle before that state turns back. Otherwise it's the collisions times the chance of its likeliest reaction that leaves its central atom there. It has a range where a product can fall back or carry that atom off, or where the whole molecule, if it ignored its neighbours, would fill most sites but leaves within a second, as the further step that uses that state up takes a second or no time. Where r²SCAN+rVV10 has a by-product leave within that second, its calculated exit is the further step, and gives no range. By our own criterion the inhibitor stays where a lone molecule takes the layer's form within 100 s at 100 Pa, and then can't return to the gas within a second. A form that loses an H to a metal, or an acidic one to a bare metallic nitride's N or a metal's adsorbed O (whose hop to the metal is assumed), stays instead unless it's over 0.2 eV uphill in free energy, with that H adsorbed or gone as H₂ at 0.1 Pa, and always where we lack the H's energy. The layer is then taken to be complete, unless heat removes one of its molecules, or takes one over the top of a scission on a metal (other than a β hydrogen's), within a second, which may only thin it, and the precursor then has no rate. Nor has it where a form that wouldn't last crosses such a top, or loses one of two fragments other than H, sooner than it returns to the gas. Otherwise, where no form stays the surface is taken to be clean, though a few molecules may still break there, and where only another form does, whose layer wasn't calculated, the precursor has no rate. A layer is full by our own cut-off on what a further molecule gains, and a missing molecule's site is as it was before the inhibitor came. Further bonds, cross-links and reactions of a molecule's leftover ligands are left out, and only a few sorts of loss were searched. A form that has given off a by-product is assumed not to return, though on a hydroxylated oxide it might, by taking a neighbouring OH's proton.", "the_inhibitor's_fate": {"Cu(111)": {"r²SCAN+rVV10": ["thins or decomposes", "thins or decomposes", "thins or decomposes"], "rev-vdW-DF2": ["thins or decomposes", "thins or decomposes", "thins or decomposes"], "optB88-vdW": ["thins or decomposes", "thins or decomposes", "thins or decomposes"]}, "SiO₂": {"r²SCAN+rVV10": ["reacts too slowly to stay", "reacts too slowly to stay", "reacts too slowly to stay"], "rev-vdW-DF2": ["reacts too slowly to stay", "reacts too slowly to stay", "reacts too slowly to stay"], "optB88-vdW": ["reacts too slowly to stay", "reacts too slowly to stay", "reacts too slowly to stay"], "HSE06-D3(BJ)": ["reacts too slowly to stay", "reacts too slowly to stay", "reacts too slowly to stay"]}}, "log10_of_the_precursor's_uptake_on_Cu(111)_over_that_on_SiO₂": {"without the inhibitor": {"r²SCAN+rVV10": ["-3.0 to 0.0", "-5.5 to 0.0", "-7.1 to 0.0"], "rev-vdW-DF2": ["-8.7 to 0.1", "-9.8 to 0.4", "-10.1 to 0.9"], "optB88-vdW": ["-8.1 to 0.0", "-9.6 to 0.0", "-10.5 to 0.0"], "spread": [5.7, 4.3, 3.4]}}, "at_250_C": {"the inhibitor": "By r²SCAN+rVV10, on Cu(111) the inhibitor thins or decomposes, and on SiO₂ it reacts too slowly to stay. On Cu(111) heat removes a better-held molecule of the layer in about 10^-6 s (C₂H₅* → C₂H₄ + H*, +0.9 eV). What that leaves can differ from the calculated gap. On Cu(111) H₂O removes a better-held molecule of the layer in about 10^1 s (C₂H₅* + H₂O → C₂H₆ + OH*, -0.9 eV). What that leaves can differ from the calculated gap.", "without the inhibitor": "By r²SCAN+rVV10, on Cu(111) the precursor is taken up by reacting (HfCl₄ → HfCl₃* + Cl*), at about 10^-1 s⁻¹, or at about 10^4 s⁻¹ if that product, which can fall back, is used up at once. On SiO₂ the precursor is taken up by reacting (O–H* + HfCl₄ → O–HfCl₃* + HCl), at about 10^4 s⁻¹. Its calculated uptake is left undecided between the two by all 3 methods."}}, "run_times": {"about": "Measured hours of all the calculations that this pair draws on, most of which other records share. A card is a GPU.", "programs": ["dft", "dft", "PET-MAD-S 1.6.0", "simple-dftd3 1.7"], "r²SCAN+rVV10": {"core_hours": 999.39}, "rev-vdW-DF2": {"core_hours": 127.93}, "optB88-vdW": {"core_hours": 146.66}, "HSE06-D3(BJ)": {"core_hours": 4.29, "card_hours": 0.02}, "ωB97M-V": {"core_hours": 2.27, "card_hours": 0.05}, "searches, and other runs": {"core_hours": 291.33, "card_hours": 0.14}}}